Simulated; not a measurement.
{"formula": "La2Rh5Cu2Sb", "space_group": "P4/mbm", "property": "band gap", "method": {"name": "HSE06, without phonons or spin–orbit coupling", "program": "dft", "known_error": "In our tests HSE06 closed several narrow gaps, of up to 0.3 eV, and an optical one of 0.75 eV. A zero can also be false where the real crystal has a lower symmetry."}, "values": {"band_gap_eV": 0.0, "band_gap_with_spin_orbit_eV": null}, "structure": {"cell": {"a": 9.529, "c": 3.815}, "sites": [["La", "4g", 0.1742, 0.6742, 0], ["Rh", "2c", 0, 0.5, 0.5], ["Rh", "8j", 0.0687, 0.2094, 0.5], ["Cu", "4g", 0.3774, 0.8774, 0], ["Sb", "2a", 0, 0, 0]], "relaxed_in": "r²SCAN", "starting_structure": "a calculated one from the Alexandria database"}, "ground_state": {"method": "r²SCAN", "program": "dft", "energy_above_hull_meV_per_atom": 40, "band_gap_eV": 0.0, "band_gap_with_spin_orbit_eV": 0.0, "magnetic_order": "none"}, "notes_on_the_results": {"notes": ["HSE06 with spin–orbit coupling wasn't run, since so plain a metal would have no gap with it either."]}, "run_times": {"this_property": ["HSE06 single point with band energies (20 atoms, 63 k-points, bands at 12 k-points): 2.0 min on 16 vCPUs (Intel Xeon)."]}}